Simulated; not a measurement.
{"formula": "FePt3", "space_group": "Pm-3m", "property": "relaxed structure and ground state", "method": {"name": "vdW-DF-cx", "program": "VASP 6.6.1", "in_general": "The crystal is relaxed with density functional theory in VASP, a plane-wave PAW code, using vdW-DF-cx, a nonlocal van der Waals functional, with spin. DFT starts from a learned potential's guess (PET-MAD or PET-OMat) where that lies near the starting structure, and from the starting structure too where the guess goes far. A few collinear magnetic orders are tried wherever a moment survives, and the relaxation keeps the starting symmetry unless such an order lowers it. All this is at 0 K, for perfectly ordered crystals, without zero-point energy, spin–orbit coupling or a Hubbard U. VASP gives the energies, forces and stresses, and our own optimiser moves the atoms and the cell, with the stress corrected for the finite cutoff.", "caveats": ["This functional's exchange is a GGA's, which makes a magnetic insulator's gap far too narrow, or closes it. In our test rev-vdW-DF2 gave NiCl₂ 1.0 eV, where HSE06 gave 4.2."]}, "notes": ["This functional's exchange is a GGA's, which makes a magnetic insulator's gap far too narrow, or closes it. In our test rev-vdW-DF2 gave NiCl₂ 1.0 eV, where HSE06 gave 4.2."], "structure": {"cell": {"a": 3.864}, "sites": [["Fe", "1a", 0, 0, 0], ["Pt", "3c", 0, 0.5, 0.5]], "relaxed_in": "vdW-DF-cx", "starting_structure": "a measured one from the Crystallography Open Database", "before_relaxation": {"space_group": "Pm-3m", "cell": {"a": 3.864}, "sites": [["Fe", "1a", 0, 0, 0], ["Pt", "3c", 0, 0.5, 0.5]]}}, "values": {"volume_Å3_per_atom": 14.43, "density_g_per_cm3": 18.45, "formation_energy_eV_per_atom": -0.2, "band_gap_eV": 0.0, "magnetic_order": "antiferromagnetic", "net_spin_moment_μB_per_formula_unit": 0.0, "largest_atomic_spin_moment_μB": 3.3}, "measured": ["Measured at an unlisted temperature: a = 3.864 Å (The Canadian Mineralogist 13, 117, 1975; COD 9013737). The relaxed volume is the same."], "notes_on_the_results": {"notes": ["Relaxed FePt₃: space group Pm-3m, 4 atoms in the primitive cell, 14.43 Å³ per atom, 18.45 g/cm³", "Neighbours: Fe has 12 Pt at 2.73 Å [cuboctahedron]. Pt has 4 Fe at 2.73 Å and 8 Pt at 2.73 Å [cuboctahedron]. The shortest Fe–Fe distance is 3.86 Å.", "Formation energy: −0.200 eV per atom, from ferromagnetic bcc Fe (space group Im-3m) and fcc Pt (space group Fm-3m).", "Magnetism: antiferromagnetic, with no net moment. Spins are opposed in 1/3 of the Fe–Fe pairs at 3.86 Å and in 2/3 at 5.47 Å. The spins form alternating (100) layers, 3.9 Å apart. The moments within atomic spheres, whose radii are about 0.4 of each atom's shortest bond and so grow with it, are Fe ±3.30; Pt ±0.16 and 0.00 μB.", "This is the lowest state found from six collinear starts. On the structure relaxed from parallel spins, rougher runs with fewer k-points give the states these energies in meV per Fe, by the share of Fe–Fe pairs that are opposed: this order (1/3 at 3.87 Å), −94; 2/3 at 3.87 Å, −91; parallel, 0; all at 3.87 Å, +9.2. With each relaxed and with the full k-points, this state lies 82 meV per Fe below parallel spins. The list leaves out the state without moments, which lies at +1065.", "This order strains the crystal by up to 0.7%, which is averaged out in the structure above.", "Band gap (vdW-DF-cx): none, so it is a metal. The density of states at the Fermi level, averaged over about 0.1 eV, is 0.87 per eV per atom."]}, "run_times": {"this_calculation": ["VASP, vdW-DF-cx single point, 10 runs: from 24 s (4 atoms, 500 k-points, light settings) to 13 min (8 atoms, 384 k-points, spin-polarised) on 16 vCPUs, summing to 31 min.", "The learned potential PET-OMat, finite-difference Hessian to precondition DFT's relaxation, 4 runs: from 10 s to 15 s (both of those: 8 atoms) on 4 vCPUs (AMD EPYC), summing to 47 s.", "VASP, vdW-DF-cx relaxation, 4 runs (spin-polarised): from 1.9 min (4 atoms, 500 k-points, 3 steps) to 17 min (8 atoms, 192 k-points, 4 steps) on 16 vCPUs, summing to 41 min.", "VASP, vdW-DF-cx single point with band energies, 3 runs (8 atoms, 384 k-points, bands at 121 k-points, spin-polarised): 4.6 to 17 min each on 16 vCPUs, summing to 27 min.", "Together these used 26 vCPU-hours."]}}